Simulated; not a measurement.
{"conductor": "IrAl (CsCl type)", "boundary": "Σ29 (520)[001] symmetric tilt boundary", "disorientation_deg": 43.6, "series": ["The resistance of grain boundaries in IrAl (CsCl type): symmetric tilt about [001]", "The resistance of the Σ29 (520)[001] symmetric tilt boundary in cubic conductors"], "method": "Landauer transmission at zero bias between two semi-infinite perfect crystals, from plane-wave PAW DFT in our DFT code, in r²SCAN, PBEsol, LAK (the meta-GGA of Lebeda, Aschebrock and Kümmel) and PBEsol+SOC (with spin–orbit coupling), all on one structure. The junction's potential comes from a slab of 178 atoms, with about 15 Å or more of each crystal, k-points that span 57 Å or more, Fermi–Dirac occupations at 300 K and no search for lower electronic states. Each crystal's potential comes from a bulk run of its own. The plane waves fade out smoothly around 570 eV in r²SCAN, 330 eV in PBEsol, 570 eV in LAK and 330 eV in PBEsol+SOC. The conductance per area, G, is averaged over the electrons' energies at 300 K, with the atoms at rest, and is summed over 632 inequivalent k-points in r²SCAN, which the program refined. With G₁ and G₂ the perfect crystals' ballistic conductances, the specific resistance is 1/G − (1/G₁ + 1/G₂)/2, a formula that takes the arriving electrons' directions to be randomised. 1 fΩ m² is 10⁻¹⁵ Ω m². In r²SCAN, PBEsol, LAK and PBEsol+SOC we left out the program's second self-consistent run, at 300 K and on refined k-points.", "structure_found_by": "The clean boundary is flat, ordered and at 0 K. 310 trials on interatomic potentials, ranked by the learned potential PET-MAD, proposed its forms, at the crystal's own composition. r²SCAN relaxed the best in a periodic bicrystal, whose boundaries are about 14 Å apart, and this is the lowest that ended soundly, or the simplest that ties with it. It was then set between two perfect crystals at r²SCAN's lattice, which were held at the offset of that bicrystal's grains, and r²SCAN relaxed the 20 Å between them again, in a slab with about 7 Å or more of each.", "tests": "On 15 ordered grain boundaries in 11 conductors, 25 Å of each crystal in the slab changed the resistance by at most 0.5%. Relaxing a region about 10 Å thicker around each of those boundaries changed its resistance by at most 2%. As a second code, SIESTA with TBtrans repeated 200 of our smaller ordered boundaries in PBEsol, on the same structures and by the same formula. Of those, 95 had a guest, and 183 were drawn at random. It gave no result on 2 more. Our DFT code's whole resistance differed from SIESTA's by a median 1.3%, and by at most 20%.", "lab_check": "We found no usable measurement of the resistance of a boundary or fault in such a compound. On elemental metals' clean boundaries this method missed its lab check, as in earlier studies, since real polycrystals resisted up to several times as much.", "doubts": ["Some of these results are doubtful; see the notes after them."], "results": {"r²SCAN": {"specific_resistance_fOhm_m2": 10.4, "conductance_per_fOhm_m2": 0.07341, "perfect_crystal's_ballistic_conductance_per_fOhm_m2": 0.315, "percent_of_channels_reflected": 76.7, "program's_estimate_of_the_k_sum's_error_in_the_conductance_percent": 0.8}, "PBEsol": {"specific_resistance_fOhm_m2": 8.85, "conductance_per_fOhm_m2": 0.08426, "perfect_crystal's_ballistic_conductance_per_fOhm_m2": 0.332, "percent_of_channels_reflected": 74.6, "program's_estimate_of_the_k_sum's_error_in_the_conductance_percent": 0.8}, "LAK": {"specific_resistance_fOhm_m2": 13.7, "conductance_per_fOhm_m2": 0.05812, "perfect_crystal's_ballistic_conductance_per_fOhm_m2": 0.283, "percent_of_channels_reflected": 79.5, "program's_estimate_of_the_k_sum's_error_in_the_conductance_percent": 0.9}, "PBEsol+SOC": {"specific_resistance_fOhm_m2": 9.86, "conductance_per_fOhm_m2": 0.07659, "perfect_crystal's_ballistic_conductance_per_fOhm_m2": 0.313, "percent_of_channels_reflected": 75.5, "program's_estimate_of_the_k_sum's_error_in_the_conductance_percent": 0.8}}, "range_across_methods_as_percent_of_their_mean": 45.0, "resistivity_that_one_such_boundary_across_a_line_every_10_nm_would_add_uOhm_cm": {"r²SCAN": 104, "PBEsol": 88.5, "LAK": 137, "PBEsol+SOC": 98.6}, "copper_calculated_likewise": {"boundary": "Σ5 (210)[001] symmetric tilt boundary", "specific_resistance_fOhm_m2": {"r²SCAN": 0.142, "PBEsol": 0.14, "LAK": 0.146}, "this_boundary's_over_that": {"r²SCAN": 73, "PBEsol": 63, "LAK": 94}}, "the_boundary": {"about": "In r²SCAN, for the clean boundary in the periodic bicrystal. A bond joins unlike atoms within 3.24 Å. An atom is disturbed if its neighbours lie, as a root mean square, over a tenth of the shortest bond from their places in either grain.", "lattice_constants_A": [2.994, 2.994, 2.994], "energy_J_m2": 1.497, "excess_volume_A3_per_A2": 0.54, "repeat's_area_A2": 48.3, "the_boundary's_plane_is": "no mirror or glide plane", "disturbed_atoms_per_nm2": 39.4, "net_bonds_missing_per_nm2": 16.6, "shortest_distances_A": {"bicrystal": {"Al–Al": 2.58, "Al–Ir": 2.46, "Ir–Ir": 2.58}, "bulk": {"Al–Al": 2.99, "Al–Ir": 2.59, "Ir–Ir": 2.99}}}, "its_electrons": {"method": "r²SCAN", "percent_reflected_at_0.15_eV_below_the_Fermi_level_at_it_and_0.15_eV_above": [77, 77, 69], "least_and_most_Bader_charge_e": {"between_the_crystals": {"Ir": [-2.84, -1.73], "Al": [2.08, 2.33]}, "in_the_lower_crystal": {"Al": 2.33, "Ir": -2.33}}}, "structure": {"repeat_in_the_plane_A": [[2.9936, 0.0, 0.0], [0.0, 16.121, 0.0]], "lower_crystal": {"fills_the_heights_below_A": 3.809, "vectors_A": [[2.9936, 0.0, 0.0], [0.0, 16.121, 0.0], [0.0, 6.6708, 0.5559]], "atoms_A": [["Ir", 0.0, 15.397, 5.06], ["Al", 1.497, 14.563, 7.006]]}, "atoms_between_A": [["Ir", 0.0, 2.054, 3.957], ["Al", 1.497, 13.467, 4.228], ["Ir", 0.0, 8.737, 4.499], ["Al", 1.497, 3.993, 4.792], ["Ir", 0.0, 15.415, 5.079], ["Al", 1.497, 10.693, 5.342], ["Ir", 0.0, 5.947, 5.591], ["Al", 1.497, 1.237, 5.924], ["Ir", 0.0, 12.652, 6.177], ["Al", 1.497, 7.914, 6.433], ["Ir", 0.0, 3.164, 6.729], ["Al", 1.497, 14.604, 7.045], ["Ir", 0.0, 9.867, 7.259], ["Al", 1.497, 5.116, 7.551], ["Ir", 0.0, 0.421, 7.879], ["Al", 1.497, 11.831, 8.121], ["Ir", 0.0, 7.084, 8.33], ["Al", 1.497, 2.352, 8.778], ["Ir", 0.0, 13.793, 8.988], ["Al", 1.497, 9.011, 9.235], ["Ir", 0.0, 4.31, 9.447], ["Al", 1.497, 15.782, 9.877], ["Ir", 0.0, 10.986, 9.997], ["Al", 1.497, 6.27, 10.294], ["Ir", 0.0, 1.575, 10.717], ["Al", 1.497, 12.938, 10.921], ["Ir", 0.0, 8.218, 11.18], ["Al", 1.497, 3.562, 11.516], ["Ir", 0.0, 14.976, 11.796], ["Al", 1.497, 10.084, 11.936], ["Ir", 0.0, 5.53, 12.097], ["Ir", 0.0, 11.944, 12.815], ["Al", 1.497, 0.771, 13.208], ["Al", 1.497, 7.474, 13.361], ["Ir", 0.0, 2.848, 13.429], ["Al", 1.497, 13.901, 13.465], ["Ir", 0.0, 5.774, 14.668], ["Al", 1.497, 10.666, 14.678], ["Ir", 0.0, 15.27, 14.966], ["Al", 1.497, 3.795, 15.277], ["Ir", 0.0, 8.632, 15.452], ["Al", 1.497, 13.317, 15.978], ["Ir", 0.0, 1.898, 16.177], ["Al", 1.497, 6.675, 16.424], ["Ir", 0.0, 11.364, 16.717], ["Al", 1.497, 16.114, 16.905], ["Ir", 0.0, 4.681, 17.325], ["Al", 1.497, 9.363, 17.444], ["Ir", 0.0, 14.141, 17.846], ["Al", 1.497, 2.709, 18.038], ["Ir", 0.0, 7.452, 18.408], ["Al", 1.497, 12.14, 18.656], ["Ir", 0.0, 0.753, 18.947], ["Al", 1.497, 5.481, 19.206], ["Ir", 0.0, 10.193, 19.506], ["Al", 1.497, 14.95, 19.775], ["Ir", 0.0, 3.521, 20.058], ["Al", 1.497, 8.256, 20.325], ["Ir", 0.0, 12.986, 20.602], ["Al", 1.497, 1.585, 20.867], ["Ir", 0.0, 6.3, 21.179], ["Al", 1.497, 11.021, 21.424], ["Ir", 0.0, 15.753, 21.733], ["Al", 1.497, 4.349, 21.987], ["Ir", 0.0, 9.072, 22.288], ["Al", 1.497, 13.799, 22.551], ["Ir", 0.0, 2.402, 22.831], ["Al", 1.497, 7.121, 23.115], ["Ir", 0.0, 11.853, 23.371], ["Al", 1.497, 0.457, 23.674]], "upper_crystal": {"fills_the_heights_above_A": 23.807, "vectors_A": [[-2.9936, 0.0, 0.0], [0.0, -16.121, 0.0], [0.0, -6.6708, 0.5559]], "atoms_A": [["Ir", 2.994, 0.724, 18.943], ["Al", 1.497, 1.558, 20.888]]}}, "notes_on_the_results": {"doubts": ["In the transmission's longer slab r²SCAN leaves a force of 0.25 eV/Å on a relaxed atom."]}, "run_times": ["r²SCAN relaxation between two leads, in our DFT code (120 atoms): 342 s on 32 vCPUs (Intel Xeon).", "r²SCAN transmission in our DFT code (178 atoms): 272 s on one H100.", "PBEsol transmission in our DFT code (178 atoms): 204 s on one H100.", "LAK transmission in our DFT code (178 atoms): 288 s on one H100.", "PBEsol+SOC transmission in our DFT code (178 atoms): 1,019 s on one H100."]}